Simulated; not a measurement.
{"reaction": "[Ta(HPO₄)(OH)₃(H₂O)₂] + H₃PO₄ ⇌ [Ta(H₂PO₄)₂(OH)₃(H₂O)] + H₂O", "what": "Exchange of hydroxide, oxide or water for H₃PO₄, to give Ta(V) with 2 × phosphate, at a net charge of 0", "ligand": {"name": "phosphate", "as_a_neutral_molecule": "H₃PO₄", "SMILES_without_its_movable_protons,_and_with_its_donors_numbered": "[O-:1]P([O-:2])([O-:3])=[O:4]"}, "about": "An equilibrium in water at 25 °C and infinite dilution, of the sort that decides what wet etches, cleans and polishes dissolve and keep in solution. A complex here has one central atom, and is given in its lowest form found, with whatever number of bound waters that has. Ions and ligands are crossed to fill series, so many of these species would really precipitate, polymerise or react further, or form too slowly to be seen, and none of that is considered.", "series": ["Exchange of hydroxide, oxide or water for H₃PO₄, to give M(V) with 2 × phosphate, at a net charge of 0", "Exchange of hydroxide, oxide or water for L, with a charge of 0, to give Ta(V) with 2 × L, at a net charge of 0", "Exchange of hydroxide, oxide or water for H₃PO₄, to give Ta(V) with n × phosphate, at a net charge of 0", "Exchange of hydroxide, oxide or water for H₃PO₄, to give Ta(V) with 2 × phosphate, at a net charge of q"], "method": {"solvent": "There are two models of the water, both inside a continuum. The fuller one gives each solute 12 explicit outer waters, beyond any that are bound to its centre. The other has no outer waters. The continuum has no hydrogen bonds, and hydrates small or highly charged ions too weakly, so without outer waters a reaction that neutralises charge is often too favourable by many powers of ten.", "structures": "The learned potential OrbMol-v2, with a cheap continuum and corrections from DFT, searched the number of bound waters, the donors, the protons' places, the shape and the conformation. The lowest forms were then relaxed in B3LYP-D4 by PySCF, in C-PCM water with SMD's radii, with def2-SVP on H to F, def2-TZVP on heavier atoms (less the main groups' f functions), and diffuse functions on N, chalcogens and halogens. They were ranked by their free energy in ωB97M-V, the main method, less 8 kJ/mol for each bound water, which is our estimate of its gain from outer waters. The lowest was given outer waters, as were any close second and any likely form with one or two more bound waters, which may last only among outer ones. The lowest of those was then taken, by that method and the potential's vibrations, or by DFT's own where those were in doubt. It's used in every method. The model with no outer waters uses the form from which that cluster was begun, which needn't be its own lowest. Except under its clusters, a species is described below as it is with no outer waters.", "outer_waters": "The learned potential searched about 250 arrangements of the outer waters on that form, and B3LYP-D4 relaxed the whole of the likeliest cluster in which the solute keeps its protons and ligands. Its vibrations are from one-sided differences of DFT's forces, less the potential's estimate of their anharmonic error. A solute X has the chemical potential of X(H₂O)₁₂, less that of (H₂O)₁₂ at a twelfth of the liquid's concentration. One minimum so stands for the liquid's many arrangements. Bound waters may come off as it relaxes, which leaves more than 12 outer ones, and those further ones are subtracted at water's own chemical potential. The solute's conformation isn't searched again among the waters, so it may keep an inner hydrogen bond that they would really open. A free ligand, or an ion with only water's ligands, usually has the mean of two or three independent searches. Any CCSD(T) value with outer waters is ωB97M-V's, plus what CCSD(T) changes in the reaction without them, in which each proton is for this counted as H₃O⁺ less H₂O. There is none if a species has another form among the waters.", "free_energies": "All methods share the terms for nuclear motion: a rigid rotor with B3LYP-D4's unscaled harmonic vibrations, from differences of its forces, with Grimme's free-rotor entropy for modes under about 100 cm⁻¹. Small imaginary wavenumbers, which waters' nearly free turns often give, count as real. The terms include the spin's multiplicity and the symmetry number, which for a complex and its clusters is that of its donors on the nearest ideal polyhedron, halved if it's chiral and its ligand isn't. A linear complex has the whole molecule's, if that is larger. Other forms, conformers and orbital degeneracy aren't counted. Solutes are at 1 mol/L, and water is the pure liquid.", "stand_ins": "So it searched again, with a closed-shell element standing in for the centre, for the outer waters of [Ta(HPO₄)(OH)₃(H₂O)₂], and for the outer waters of [Ta(H₂PO₄)₂(OH)₃(H₂O)]. DFT relaxed both results with the real element, and the second was taken if it was clearly lower or a new form.", "energies": "Final energies are single points by PySCF, in the def2-TZVPD basis with density fitting, in SMD's continuum of water at 25 °C, with SMD18's radii for Br and I and at least 2 Å for each metal. Elements past Kr have def2's scalar-relativistic core potentials, and there is no other relativity, no spin–orbit coupling and no counterpoise correction. The second continuum is C-PCM, with 1.2 times the van der Waals radii (1.32 Å for H, and at least 2.4 Å for metals) and no surface tensions. The values in a vacuum are on the same structures. There most ions with two or more negative charges don't bind their last electrons, which only the basis holds in.", "water": "With outer waters, a water molecule's chemical potential is the step from (H₂O)₁₂ to (H₂O)₁₃, by the means of about 16 searches of each. Without them, it's that of one molecule in the continuum, at 55.34 mol/L.", "properties": "Charges, spins and Wiberg's bond orders are of ωB97M-V's orbitals in SMD, in intrinsic atomic orbitals that are built on the free atoms' Hartree–Fock orbitals. The frontier levels are that calculation's too, where the lowest empty one is often a diffuse state, and the dipole is about the centre of mass.", "tests": "Of 464 species that were searched again with twice the starts, 13 came out over 14 kJ/mol lower with outer waters, which is 2.5 powers of ten in a constant, and 13 as much higher. The largest fall was 25 kJ/mol. Of 925 searches of outer waters on ions that had several, 1 ended over 25 kJ/mol above their middle one, or the lower of two. Such a stray is left out, but wouldn't be noticed in a complex with a ligand, which nearly always has only one. In 189 reactions with no outer waters, ωB97M-V/def2-QZVPPD was 2.9 kJ/mol from the main method on average (4.2% of their free energies' mean size). In 189 reactions with no outer waters, ωB97M-V by Psi4 was 0.9 kJ/mol from the main method on average (1.3% of their free energies' mean size).", "runs": "The runs below include those on rival forms, whose warnings needn't apply to the forms that are used."}, "results": [{"model": "with 12 outer waters", "equation": "[Ta(HPO₄)(OH)₃(H₂O)₂] + H₃PO₄ ⇌ [Ta(H₂PO₄)₂(OH)₃(H₂O)] + H₂O", "known_error": "We found too few measured constants of this sort to check it. As a rough guide, this is the check of our binding constants. Against 553 binding constants that were measured, or follow from measured constants, ωB97M-V's values with 12 outer waters were 2.5 powers of ten off on average (50% of their mean size), with a mean error of +1.8.", "scatter": "Independent searches of one solute's outer waters scatter by about 6 kJ/mol, which here is a standard deviation of about 1.5 in the value.", "log₁₀ K of exchange": {"ωB97M-V": -1.2, "PBE0-D3(BJ)": -1.6, "r²SCAN-D4": -3.2}, "agreement": "The 3 methods agree in sign, and span 2.0, or 167% of ωB97M-V's value. They share the structures and the model of the water, whose errors aren't in that spread."}, {"model": "with no outer waters", "equation": "[Ta(HPO₄)(OH)₃(H₂O)₂] + H₃PO₄ ⇌ [Ta(H₂PO₄)₂(OH)₃(H₂O)] + H₂O", "known_error": "We found too few measured constants of this sort to check it. As a rough guide, this is the check of our binding constants. Against 553 binding constants that were measured, or follow from measured constants, ωB97M-V's values with no outer waters were 9.3 powers of ten off on average (185% of their mean size), with a mean error of +9.3.", "log₁₀ K of exchange": {"ωB97M-V": 8.5, "PBE0-D3(BJ)": 9.1, "r²SCAN-D4": 8.2, "LC-ωPBE-D3(BJ)": 9.4}, "agreement": "The 4 methods agree in sign, and span 1.2, or 14% of ωB97M-V's value. They share the structures and the model of the water, whose errors aren't in that spread.", "in_another_continuum": {"ωB97M-V in C-PCM": 10.7}}], "free_energy's_parts_kJ_per_mol": {"ωB97M-V energy in a vacuum": -176.1, "ωB97M-V SMD solvation": 104.8, "B3LYP-D4 nuclear motion, with spin and symmetry": 22.6, "total with no outer waters": -48.7, "ωB97M-V change to the model with outer waters": 55.3, "total with 12 outer waters": 6.6}, "species": [{"species": "[Ta(HPO₄)(OH)₃(H₂O)₂]", "spin": "singlet", "coordination_number": 6, "shape": "distorted octahedral", "opposite_each_other": ["H₂O and OH", "H₂O and OH", "OH and phosphoryl O of HPO₄"], "bonds_to_the_centre": [{"donor": "phosphoryl O of HPO₄", "B3LYP-D4_lengths_Å": [1.972], "ωB97M-V_bond_orders": [0.75]}, {"donor": "OH", "B3LYP-D4_lengths_Å": [1.899, 1.909, 1.912], "ωB97M-V_bond_orders": [1.02, 0.97, 0.97]}, {"donor": "H₂O", "B3LYP-D4_lengths_Å": [2.192, 2.261], "ωB97M-V_bond_orders": [0.39, 0.31]}], "ωB97M-V_charges_e": {"Ta": 2.02, "HPO₄": -1.29, "OH, on average": -0.34, "H₂O, on average": 0.14}, "the_ligands'_movable_protons_are_on": {"phosphoryl O": 1}, "most_positive_proton": {"on": "O", "ωB97M-V_charge_e": 0.442, "B3LYP-D4_bond_length_Å": 0.971}, "ωB97M-V_levels_eV": {"highest filled": -10.511, "lowest empty": 0.632}, "ωB97M-V_dipole_D": 17.95, "ωB97M-V_SMD_solvation_energy_kJ_per_mol": -236.1, "B3LYP-D4_zero_point_energy_kJ_per_mol": 303.7, "symmetry_number": 1, "searched": {"relaxations by the learned potential": 660, "constitutions ranked by DFT": 84, "forms that DFT began to relax": 20}, "other_forms": [{"form": "[Ta(H₂PO₄)(OH)₄(H₂O)]", "spin": "singlet", "shape": "octahedral", "donors": {"phosphoryl O of H₂PO₄": 1, "OH": 4, "H₂O": 1}, "the_ligands'_movable_protons_are_on": {"phosphoryl O": 2}, "free_energy_above_it_with_no_outer_waters_kJ_per_mol": {"ωB97M-V": -6.4, "PBE0-D3(BJ)": -4.0, "r²SCAN-D4": -3.5, "LC-ωPBE-D3(BJ)": -5.3}}, {"form": "[Ta(HPO₄)(OH)₃(H₂O)]", "spin": "singlet", "shape": "octahedral", "donors": {"phosphoryl O of HPO₄": 2, "OH": 3, "H₂O": 1}, "the_ligands'_movable_protons_are_on": {"phosphoryl O": 1}, "free_energy_above_it_with_no_outer_waters_kJ_per_mol": {"ωB97M-V": -7.0, "PBE0-D3(BJ)": -3.9, "r²SCAN-D4": 0.0, "LC-ωPBE-D3(BJ)": -7.3}}], "forms_compared_with_outer_waters": {"about": "Each is from its own search, and as DFT left it. Their free energies are by ωB97M-V and the learned potential's vibrations, and are unsure by about 10 kJ/mol. ", "forms": [{"form": "[Ta(HPO₄)(OH)₃(H₂O)₂]", "spin": "singlet", "shape": "octahedral", "donors": {"phosphoryl O of HPO₄": 1, "OH": 3, "H₂O": 2}, "the_ligands'_movable_protons_are_on": {"phosphoryl O": 1}, "free_energy_kJ_per_mol": 0}, {"form": "[Ta(H₂PO₄)(OH)₄(H₂O)]", "spin": "singlet", "shape": "octahedral", "donors": {"phosphoryl O of H₂PO₄": 1, "OH": 4, "H₂O": 1}, "the_ligands'_movable_protons_are_on": {"phosphoryl O": 2}, "free_energy_kJ_per_mol": 16}]}, "its_clusters_with_outer_waters": [{"hydrogen_bonds_given_to_the_outer_waters": 6, "hydrogen_bonds_taken_from_them": 6, "ωB97M-V_charge_on_them_e": 0.2, "B3LYP-D4_bonds_to_the_centre_Å": {"phosphoryl O of HPO₄": [2.003], "OH": [1.877, 1.882, 1.948], "H₂O": [2.221, 2.222]}, "ωB97M-V_chemical_potential_less_that_with_no_outer_waters_kJ_per_mol": -45.1}]}, {"species": "H₃PO₄", "spin": "singlet", "the_ligands'_movable_protons_are_on": {"phosphoryl O": 3}, "most_positive_proton": {"on": "O", "ωB97M-V_charge_e": 0.447, "B3LYP-D4_bond_length_Å": 0.974}, "ωB97M-V_most_negative_donor's_charge_e": -1.07, "ωB97M-V_levels_eV": {"highest filled": -11.411, "lowest empty": 0.732}, "ωB97M-V_dipole_D": 5.22, "ωB97M-V_SMD_solvation_energy_kJ_per_mol": -77.8, "B3LYP-D4_zero_point_energy_kJ_per_mol": 125.3, "symmetry_number": 1, "searched": {"relaxations by the learned potential": 176, "constitutions ranked by DFT": 1, "forms that DFT began to relax": 5}, "its_clusters_with_outer_waters": [{"hydrogen_bonds_given_to_the_outer_waters": 3, "hydrogen_bonds_taken_from_them": 3, "ωB97M-V_charge_on_them_e": 0.23, "ωB97M-V_chemical_potential_less_that_with_no_outer_waters_kJ_per_mol": -22.8}, {"hydrogen_bonds_given_to_the_outer_waters": 3, "hydrogen_bonds_taken_from_them": 5, "ωB97M-V_charge_on_them_e": 0.2, "ωB97M-V_chemical_potential_less_that_with_no_outer_waters_kJ_per_mol": -31.6}, {"hydrogen_bonds_given_to_the_outer_waters": 3, "hydrogen_bonds_taken_from_them": 4, "ωB97M-V_charge_on_them_e": 0.23, "ωB97M-V_chemical_potential_less_that_with_no_outer_waters_kJ_per_mol": -32.0}]}, {"species": "[Ta(H₂PO₄)₂(OH)₃(H₂O)]", "spin": "singlet", "coordination_number": 6, "shape": "octahedral", "opposite_each_other": ["H₂O and OH", "OH and phosphoryl O of H₂PO₄", "OH and phosphoryl O of H₂PO₄"], "bonds_to_the_centre": [{"donor": "phosphoryl O of H₂PO₄", "B3LYP-D4_lengths_Å": [2.033, 2.055], "ωB97M-V_bond_orders": [0.6, 0.56]}, {"donor": "OH", "B3LYP-D4_lengths_Å": [1.894, 1.91, 1.918], "ωB97M-V_bond_orders": [1.02, 0.97, 0.95]}, {"donor": "H₂O", "B3LYP-D4_lengths_Å": [2.309], "ωB97M-V_bond_orders": [0.28]}], "ωB97M-V_charges_e": {"Ta": 2.02, "H₂PO₄, on average": -0.58, "OH, on average": -0.34, "H₂O": 0.15}, "the_ligands'_movable_protons_are_on": {"phosphoryl O": 4}, "most_positive_proton": {"on": "O", "ωB97M-V_charge_e": 0.445, "B3LYP-D4_bond_length_Å": 0.974}, "ωB97M-V_levels_eV": {"highest filled": -10.957, "lowest empty": 0.58}, "ωB97M-V_dipole_D": 11.73, "ωB97M-V_SMD_solvation_energy_kJ_per_mol": -178.3, "B3LYP-D4_zero_point_energy_kJ_per_mol": 368.9, "symmetry_number": 1, "searched": {"relaxations by the learned potential": 924, "constitutions ranked by DFT": 88, "forms that DFT began to relax": 22}, "other_forms": [{"form": "[Ta(H₂PO₄)₂(OH)₃]", "spin": "singlet", "shape": "octahedral", "donors": {"phosphoryl O of H₂PO₄": 3, "OH": 3}, "the_ligands'_movable_protons_are_on": {"phosphoryl O": 4}, "free_energy_above_it_with_no_outer_waters_kJ_per_mol": {"ωB97M-V": 21.2, "PBE0-D3(BJ)": 24.7, "r²SCAN-D4": 25.7, "LC-ωPBE-D3(BJ)": 20.4}}], "B3LYP-D4_harmonic_wavenumbers_cm⁻¹": "42 52 71 85 112 126 135 150 165 174 180 190 196 207 228 234 244 258 269 280 295 304 312 360 376 387 392 406 415 451 470 481 501 502 517 535 547 615 644 655 688 694 816 873 884 914 938 973 981 985 996 1045 1153 1166 1184 1253 1588 2841 3068 3404 3735 3735 3774 3796 3806 3816", "B3LYP-D4_atoms_Å": "Ta 0.000 0.000 0.000; O -1.535 1.132 -0.704; P -2.800 1.933 -0.315; O -2.768 2.364 1.113; O -4.051 1.074 -0.714; O -2.893 3.210 -1.241; O -1.462 -1.427 0.228; P -2.745 -1.833 0.967; O -2.530 -1.455 2.491; O -2.874 -3.408 0.965; O -3.999 -1.277 0.385; O 0.584 -0.551 -1.716; O 1.086 -1.103 1.132; O 1.131 1.528 0.186; O -0.920 0.715 1.993; H -2.921 3.039 -2.200; H -1.954 -0.656 2.588; H -2.116 -3.891 1.341; H -4.065 0.146 -0.298; H 1.198 -1.262 -1.957; H 0.794 -1.899 1.602; H 1.134 2.231 0.852; H -0.281 1.023 2.656; H -1.596 1.446 1.849", "its_clusters_with_outer_waters": [{"hydrogen_bonds_given_to_the_outer_waters": 6, "hydrogen_bonds_taken_from_them": 7, "ωB97M-V_charge_on_them_e": 0.33, "B3LYP-D4_bonds_to_the_centre_Å": {"phosphoryl O of H₂PO₄": [2.051, 2.063], "OH": [1.893, 1.903, 1.94], "H₂O": [2.26]}, "ωB97M-V_chemical_potential_less_that_with_no_outer_waters_kJ_per_mol": -27.6}], "the_first_cluster's_B3LYP-D4_atoms_Å": "Ta 0.000 0.000 0.000; O -1.808 0.636 -0.731; P -3.224 1.126 -0.378; O -3.376 1.339 1.102; O -4.258 0.101 -0.969; O -3.502 2.428 -1.212; O -0.900 -1.850 -0.161; P -2.142 -2.648 0.275; O -2.320 -2.313 1.831; O -1.842 -4.171 0.208; O -3.383 -2.335 -0.502; O 0.837 -0.070 -1.696; O 1.350 -0.853 1.101; O 0.496 1.788 0.423; O -1.215 0.094 1.903; H -2.715 3.060 -1.126; H -1.951 -1.406 2.044; H -0.973 -4.487 0.700; H -3.979 -0.857 -0.798; H 1.295 0.742 -2.049; H 1.699 -1.740 0.825; H 0.543 2.292 1.295; H -0.786 0.397 2.769; H -2.036 0.652 1.770; O 0.242 -4.890 1.440; H 0.093 -4.467 2.326; H 0.988 -4.384 1.041; O -4.468 0.430 3.508; H -4.647 -0.531 3.399; H -4.145 0.728 2.631; O 1.326 -1.391 3.794; H 1.403 -1.164 2.834; H 2.232 -1.542 4.105; O 2.234 -3.307 0.315; H 2.220 -3.364 -0.654; H 3.144 -3.528 0.568; O -2.561 0.607 5.462; H -3.246 0.534 4.745; H -2.666 -0.198 5.991; O -4.800 -2.318 3.119; H -4.842 -2.887 3.904; H -3.903 -2.451 2.744; O 1.870 2.376 -2.122; H 1.581 2.521 -1.200; H 2.837 2.446 -2.095; O 0.644 3.007 2.736; H 0.333 2.304 3.356; H 0.004 3.730 2.826; O -1.262 3.772 -0.891; H -0.659 3.120 -0.474; H -1.301 4.514 -0.267; O -0.439 -3.541 3.710; H -1.189 -3.155 3.222; H 0.205 -2.799 3.791; O -0.200 0.836 4.176; H 0.388 0.055 4.299; H -1.008 0.713 4.741; O -5.895 -3.029 0.590; H -5.049 -2.839 0.134; H -5.683 -2.833 1.525"}], "run_times": ["a search by a learned potential (OrbMol-v2, with a cheap continuum), with single points by B3LYP-D4 in C-PCM water in PySCF, 2 runs (22 to 27 atoms): 258 to 656 s each on 16 vCPUs (AMD EPYC, Intel Xeon).", "relaxation of the likeliest forms by B3LYP-D4 in C-PCM water, in PySCF, 3 runs (19 to 22 atoms): 501 to 734 s each on 8 vCPUs (AMD EPYC).", "a search by a learned potential (OrbMol-v2, with a cheap continuum), with single points and forces by B3LYP-D4 in C-PCM water in PySCF, 4 runs (22 to 27 atoms): 364 to 1,131 s each on 16 vCPUs (AMD EPYC, Intel Xeon).", "a search by a learned potential (OrbMol-v2, with a cheap continuum), with single points by B3LYP-D4 in C-PCM water in PySCF, 2 runs (3 to 8 atoms): 18 to 64 s each on 8 vCPUs (AMD EPYC).", "relaxation of the likeliest forms by B3LYP-D4 in C-PCM water, in PySCF, 2 runs (3 to 8 atoms): 17 to 136 s each on 4 vCPUs (AMD EPYC).", "vibrations by B3LYP-D4 in C-PCM water, in PySCF, 2 runs (3 to 8 atoms): 5 to 113 s each on 4 vCPUs (AMD EPYC).", "def2-TZVPD single points in PySCF, in four functionals in SMD water, and in ωB97M-V also in C-PCM and a vacuum, 16 runs (3 to 22 atoms): 11 to 755 s each on 4 vCPUs (AMD EPYC, Intel Xeon).", "vibrations by B3LYP-D4 in C-PCM water, in PySCF, 5 runs (16 to 24 atoms): 288 to 1,288 s each on 16 vCPUs (AMD EPYC, Intel Xeon).", "a search for forms with more bound waters by a learned potential (OrbMol-v2, with a cheap continuum), with single points by B3LYP-D4 in C-PCM water in PySCF, 2 runs (22 to 27 atoms): 82 to 110 s each on 8 vCPUs (AMD EPYC, Intel Xeon).", "a search of outer waters by a learned potential (OrbMol-v2, with a cheap continuum), 6 runs (44 to 60 atoms): 655 to 1,663 s each on 32 vCPUs (AMD EPYC).", "relaxation with outer waters by B3LYP-D4 in C-PCM water, in PySCF, 7 runs (44 to 55 atoms): 554 to 1,772 s each on 16 vCPUs (AMD EPYC, Intel Xeon).", "a search of outer waters by a learned potential (OrbMol-v2, with a cheap continuum), with a closed-shell stand-in for the centre, 3 runs (55 to 60 atoms): 1,393 to 1,952 s each on 32 vCPUs (AMD EPYC).", "def2-TZVPD single points in PySCF, in three functionals in SMD water, 3 runs (55 to 60 atoms): 780 to 1,295 s each on 32 vCPUs (AMD EPYC).", "vibrations with outer waters by B3LYP-D4 in C-PCM water, in PySCF, 10 runs (44 to 60 atoms): 1,465 to 3,536 s each on 32 vCPUs (AMD EPYC, Intel Xeon).", "def2-TZVPD single points in PySCF, in three functionals in SMD water, 3 runs (44 atoms): 518 to 603 s each on 16 vCPUs (Intel Xeon).", "relaxation of the likeliest forms by B3LYP-D4 in C-PCM water, in PySCF, 3 runs (24 to 27 atoms): 902 to 992 s each on 16 vCPUs (AMD EPYC, Intel Xeon).", "def2-TZVPD single points in PySCF, in four functionals in SMD water, and in ωB97M-V also in C-PCM and a vacuum, 7 runs (21 to 27 atoms): 441 to 1,053 s each on 8 vCPUs (AMD EPYC, Intel Xeon).", "relaxation with outer waters by B3LYP-D4 in C-PCM water, in PySCF, 2 runs (60 atoms): 1,059 to 1,882 s each on 32 vCPUs (AMD EPYC)."]}